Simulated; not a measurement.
{"formula": "Hf3Ti2Ga3", "space_group": "P6_3/mcm", "property": "plasma frequency and Fermi velocity", "method": {"name": "r²SCAN", "program": "The DFT code and BoltzTraP2 26.3.1", "known_error": "In our tests on 28 metals, its plasma frequencies missed the measured ones by 13% in the median and were mostly too high, most of all in the magnets Fe and FeSn, at 1.7 and 2.6 times the measured."}, "notes": ["BoltzTraP2 interpolated the bands from 171 irreducible k-points. The sums over the Fermi surface are at 300 K, without spin–orbit coupling. The plasma frequency is Drude's, unscreened. All electrons are taken to have one mean free path λ, which isn't calculated. Correlations that make electrons heavier are left out.", "These are the figures of the magnetic order that is given, and can change much with that order.", "The remaining notes are on the crystal's structure and ground state.", "r²SCAN can give a metal moments that are too large, or that the real one lacks, and can choose the wrong order."], "caution": "The crystal's structure or ground state is in some doubt; see the notes after the results.", "values": {"plasma_frequency_eV": 2.13, "rms_fermi_velocity_1e5_m_per_s": 2.39, "resistivity_times_mean_free_path_1e-16_ohm_m2": 28.4, "lowest_plasma_frequency_eV": 1.87, "highest_plasma_frequency_eV": 2.56, "resistivity_times_mean_free_path_along_best_axis_1e-16_ohm_m2": 21.6, "resistivity_times_mean_free_path_along_worst_axis_1e-16_ohm_m2": 33.8, "spin_polarisation_of_current_percent": -15}, "structure": {"cell": {"a": 7.838, "c": 5.448}, "sites": [["Hf", "6g", 0.2425, 0, 0.25], ["Ti", "4d", "1/3", "2/3", 0], ["Ga", "6g", 0.6005, 0, 0.25]], "relaxed_in": "r²SCAN", "starting_structure": "a calculated one from the Materials Project"}, "ground_state": {"method": "r²SCAN", "program": "dft", "energy_above_hull_meV_per_atom": 0, "magnetic_order": "ferromagnetic", "kind_of_order_is_decided_in_this_method": false}, "notes_on_the_results": {"notes": ["The plasma frequency is 1.87 eV in the ab plane and 2.56 along c, with a root mean square of 2.13.", "The resistivity times λ is 33.8 × 10⁻¹⁶ Ω m² in the ab plane and 21.6 along c, with a harmonic mean of 28.4.", "The mean plasma frequency is 1.38 eV for the majority spin and 1.62 eV for the minority spin, which add in squares. In these sums the two spins have 0.18 and 0.37 states per eV and atom, with root-mean-square velocities of 2.71 and 2.22 × 10⁵ m/s. With one relaxation time, the current's spin polarisation is 15%, in favour of the minority spin.", "The remaining notes are on the crystal's structure and ground state.", "The magnetic order is undecided, since the lowest states are too close to rank with confidence."]}, "run_times": {"this_property": ["r²SCAN single point with band energies, 5 runs (16 atoms, 480 k-points, spin-polarised): from 34 s (bands at 84 k-points) to 1.8 min (bands at 320 k-points) on 16 vCPUs, summing to 4.8 min.", "BoltzTraP2, band interpolation and Boltzmann transport, 3 runs (16 atoms): from 5 s (18 bands, 35 irreducible k-points) to 7 s (19 bands, 171 irreducible k-points) on 4 vCPUs (AMD EPYC), summing to 17 s.", "Together these used 79 vCPU-minutes."]}}